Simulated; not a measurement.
{"step": "Mo(PF3)6* → Mo(PF3)5* + PF3*", "covered_by": "PF3*, 3 in the cell, or 1.8 a nm²", "face": "tetragonal MoSi₂(112)", "about": "Part of a network of reactions for the thermal atomic layer deposition of MoSi2 on itself. The slab was cut from the crystal at rev-vdW-DF2's lattice (a = 3.215, c = 7.867 Å), and is 8.3 Å thick, with its lowest 57% of atoms held and Si outermost. In rev-vdW-DF2 it had the lowest surface energy of 19 endings of 9 low-index faces that aren't polar, each in its smallest cell, at chemical potentials midway between those of the film's equilibria with its two neighbouring solids. In rev-vdW-DF2's tests of this slab with Cl, CO and an adatom, a finer k-mesh than the energies' moved an energy of adsorption by up to 0.02 eV (1.8%), a wider cell (where the site was the same) by 0.03 eV (2.3%), and more held layers by 0.09 eV (7.4%), where the percentages are of those energies' mean size. Its outer atoms shift off their symmetric places, in patterns that lie within 0.02 eV a cell of one another. The film is taken to be this form of the crystal, though it may grow in another, or be amorphous.", "method": "Plane-wave PAW DFT in our DFT code. rev-vdW-DF2 made the structures and vibrations, from starts that learned potentials proposed, and r²SCAN+rVV10, optB88-vdW and RPBE are single points on those structures. optB88-vdW is close kin to rev-vdW-DF2, so their agreement shows little. RPBE has no dispersion, so it binds large fragments too weakly, to the slab and to each other. A star marks what is adsorbed. Energies are electronic, with no zero-point energy unless they say so. PET-MAD ran with D3 dispersion. The slab is Mo32Si80, with its lowest 64 atoms held, in a cell of 1.65 nm² by 30 Å, with a dipole correction. Its k-mesh is 2×2 shifted for structures and 2×2 shifted for energies, which are extrapolated from a Gaussian smearing of 0.2 eV. Each energy had a search for lower electronic states. rev-vdW-DF2's also tested for a magnet, and the other methods have spin only where it found one. In a bond or a structure the slab's atoms are marked (s) and the layer's (l), and z is from the slab's highest atom under the layer alone. Atoms count as bonded within 1.22 times the sum of their covalent radii plus 0.1 Å, and hollows of different stacking aren't told apart. Wavenumbers are with the slab held still, so by the reduced mass the stretch of a bond to one of its atoms is too low, by up to about half where that atom is much the lighter. The layer is held still too, so the stretch of a heavy atom's bond to one of its light atoms can be several times too low. The layer's copies are spectators, and whatever the equation names is added to them. Every structure has that same count, which stay whole on the slab but are arranged anew, and its energy is taken against the layer alone, as its own search arranged it, which needn't be the lowest way. What is added can squeeze the spectators into the rest of a small cell, which can cost more than on a wide face at this coverage. Only a metal atom that is added, bare or in a complex, may bond to spectators, and not if one of its ligands is their like. Any other bond to one counts as another species, and so as another step. Whether such a layer would form, or last at a process's temperature, isn't tested here. Each reactant and product is at its lowest found, in a cell of its own with the whole layer. But Mo(PF3)6* was sought by landing the free molecule, so a lower form may lie behind a barrier. A path may pass through such a form, and the values still count from the given one.", "the_layer_alone_in_rev-vdW-DF2": {"copies_by_their_bonds": {"P to 1 Si": 1, "P to 1 Mo": 1, "P to 1 Mo and 1 Si": 1}}, "search": "The learned potential PET-MAD began 18 scans and 40 guesses with the bonds half made, tried tops in 112 further arrangements of the spectators, and refined the lowest. DFT tried 3 of its lowest paths, and a lower one may exist. Moves between sites, of the spectators too, are taken to be faster than the step.", "known_errors": ["Against 15 barriers of small molecules on Ru, Rh, Ir and NiAl, derived from measurements (three are those of functionals that match molecular beams, one of them RPBE), the mean absolute error was 0.41 eV (46% of the mean size) in rev-vdW-DF2, 0.50 (55%) in r²SCAN+rVV10, 0.35 (39%) in optB88-vdW and 0.16 (18%) in RPBE. On average rev-vdW-DF2 put the 7 from the gas 0.56 eV (77%) too low, the 5 splittings on the surface 0.29 eV (31%) too low and the 3 recombinations 0.28 eV (22%) too high. In rev-vdW-DF2, 29 differences between them of over 0.2 eV (0.87 on average) were 58% off, and 86% had the right sign. So rev-vdW-DF2 missed our pass mark (0.2 eV and 25%, with differences under 50% off and 85% right in sign). RPBE met it. Trends between faces are barely tested. No measured case had a halogen, a precursor or a large ligand, or was on Mo or a silicide.", "In all 26 whole reactions that were checked against tabulated enthalpies (of metal halides, carbonyls and RuO₄), all four methods put the way from the gaseous precursor to the film too far uphill, by a mean 1.6 to 1.9 eV a molecule (47% to 57% of the mean size). Their spread doesn't show this error, and how it's shared among the steps is unknown.", "That check is of clean faces. Among spectators only two values were checked, water's binding among O on Ru and CO's barrier to burning among O on Rh (with 0.44 of a layer, against the measured 0.5), and the mean absolute error was 0.18 eV (20% of the mean size) in rev-vdW-DF2, 0.33 (37%) in r²SCAN+rVV10, 0.18 (21%) in optB88-vdW and 0.27 (30%) in RPBE. These are too few for a pass.", "A lower arrangement may exist. A fragment that is no step's reactant has seldom had such a start.", "Of 161 random states and tops on covered faces, a search twice as long from another seed found one lower by over 0.1 eV for 29 (18%), by 1.12 eV at most, and only a higher one for 25. It found one for 1 of the 2 that had none.", "In 14 random cases with no spin in the narrower cells, VASP's r²SCAN+rVV10 gave the saddles' heights over their two ends within 0.008 eV of this program's on average (1.0% of their mean size), and 0.04 eV at worst."], "outcome": "The top is a saddle that was converged on DFT's forces, with a negative curvature along its mode. DFT relaxations from its two sides gave the structures before and after it. Those could stop at 0.05 eV/Å, so either may be a shelf and no true minimum.", "top_above_the_reactants_eV": {"covered": {"rev-vdW-DF2": 1.23, "r²SCAN+rVV10": 1.31, "optB88-vdW": 1.13, "RPBE": 1.58, "range": "0.45 eV, 34% of their mean size (0.18 eV without RPBE)"}, "clean": {"rev-vdW-DF2": 1.35, "r²SCAN+rVV10": 1.48, "optB88-vdW": 1.25, "RPBE": 1.63}}, "top_above_the_free_molecule_eV": {"covered": {"rev-vdW-DF2": 0.57, "r²SCAN+rVV10": 0.49, "optB88-vdW": 0.16, "RPBE": 2.0, "range": "1.84 eV, 229% of their mean size (0.41 eV without RPBE)", "signs": "agree"}, "clean": {"rev-vdW-DF2": 0.83, "r²SCAN+rVV10": 0.84, "optB88-vdW": 0.51, "RPBE": 1.97}}, "rise_of_the_top_from_the_clean_face_eV": {"rev-vdW-DF2": -0.26, "r²SCAN+rVV10": -0.34, "optB88-vdW": -0.35, "RPBE": 0.03, "range": "0.38 eV, 155% of their mean size (0.09 eV without RPBE)", "signs": "too near zero to tell"}, "rates": {"about": "By transition-state theory, at kT/h over the highest in free energy of the top and the two sides, with no tunnelling, diffusion or count of equivalent paths. Where two fragments meet, a constant is per site, and is to be multiplied by both coverages. The adsorbate's atoms vibrate harmonically on a rigid slab, with imaginary modes and those under 50 cm⁻¹ raised to that, which understates the entropy of what is loosely bound. They leave out the layer's own vibrations and the entropy of its arrangements. The products apart have no energy here, so no rise to them is counted.", "°C": [200, 300, 400], "forward": {"rev-vdW-DF2_zero_point_change_to_the_top_eV": -0.05, "rev-vdW-DF2_prefactor_over_the_top_at_300_°C_per_s": "6.2e+12", "log10_rate_constant_per_s": {"rev-vdW-DF2": [0.2, 2.4, 4.0], "r²SCAN+rVV10": [-0.7, 1.7, 3.4], "optB88-vdW": [1.3, 3.3, 4.8], "RPBE": [-3.6, -0.7, 1.4], "range": [4.9, 4.0, 3.4], "range_without_RPBE": [2.0, 1.6, 1.4]}}, "from_the_gas": {"about": "Of an ideal gas that is trapped at every collision, and then either leaves or takes this step, on 15 sites a nm². It assumes a free way to where the path begins, which may be a ready hole in the layer, so the real chance may be orders of magnitude lower.", "collisions_per_site_and_s_at_10_Pa": [3200.0, 2900.0, 2700.0], "log10_chance_per_collision_if_the_way_in_is_free": {"rev-vdW-DF2": [-11.5, -10.2, -9.3], "r²SCAN+rVV10": [-10.6, -9.5, -8.7], "optB88-vdW": [-7.1, -6.6, -6.3], "RPBE": [-26.7, -22.8, -20.0], "range": [19.6, 16.2, 13.7], "range_without_RPBE": [4.4, 3.6, 3.0]}}}, "in_rev-vdW-DF2": {"apart": {"Mo(PF3)6*": "it lies clear of the slab"}, "along_the_path": {"before": {"eV_against_the_top_on_the_structures_mesh": -1.24, "parting_Mo1–P19_Å": 2.38, "bonded": "it lies clear of the slab"}, "top": {"eV_against_the_top_on_the_structures_mesh": 0.0, "parting_Mo1–P19_Å": 3.52, "bonded": "it lies clear of the slab"}, "after": {"eV_against_the_top_on_the_structures_mesh": -1.15, "parting_Mo1–P19_Å": 6.52, "bonded": "Mo to 1 Si"}}, "at_the_top": {"bonds_to_the_slab_Å": "none, and the nearest contact is 3.08 Å", "own_bonds_Å": {"Mo1–P3": 2.37, "F2–P3": 1.59, "P3–F4": 1.57, "P3–F5": 1.58, "Mo1–P7": 2.34, "F6–P7": 1.58, "P7–F8": 1.59, "P7–F9": 1.6, "Mo1–P11": 2.36, "F10–P11": 1.6, "P11–F12": 1.58, "P11–F13": 1.58, "Mo1–P15": 2.37, "F14–P15": 1.57, "P15–F16": 1.59, "P15–F17": 1.58, "F18–P19": 1.59, "P19–F20": 1.59, "P19–F21": 1.59, "Mo1–P23": 2.26, "F22–P23": 1.58, "P23–F24": 1.59, "P23–F25": 1.58}, "bader_charge_e": -0.33, "bader_charges_e": {"Mo1": 0.61, "F2": -0.79, "P3": 2.23, "F4": -0.78, "F5": -0.79, "F6": -0.79, "P7": 2.18, "F8": -0.81, "F9": -0.82, "F10": -0.81, "P11": 2.19, "F12": -0.79, "F13": -0.81, "F14": -0.79, "P15": 2.22, "F16": -0.8, "F17": -0.79, "F18": -0.8, "P19": 2.34, "F20": -0.79, "F21": -0.81, "F22": -0.79, "P23": 2.22, "F24": -0.79, "F25": -0.79}, "work_function_eV": {"the_layer_alone": 4.66, "with_it": 5.19}, "wavenumbers_cm-1": "44i 14 17 19 24 28 31 35 39 45 51 63 66 67 68 74 76 79 87 91 94 97 102 111 171 172 175 191 196 201 203 207 210 217 222 225 308 312 316 317 335 340 346 347 359 362 364 372 388 392 400 448 466 469 480 488 510 745 755 763 776 781 784 791 795 797 803 805 808 812 825 825 844 853 885", "to_the_nearest_spectators_Å": ["F8–F(l) 3.15", "F2–F(l) 3.21", "F9–P(l) 3.44"], "structure_Å": "Mo1 0.00 0.00 4.17; F2 2.04 2.77 4.20; P3 1.01 1.94 5.09; F4 1.87 1.88 6.41; F5 0.09 3.15 5.49; F6 -1.49 -3.06 4.27; P7 -1.06 -1.89 3.29; F8 -2.45 -1.78 2.53; F9 -0.32 -2.83 2.23; F10 -1.04 2.77 2.38; P11 -1.54 1.49 3.19; F12 -2.49 2.29 4.17; F13 -2.68 1.03 2.19; F14 2.24 -1.04 6.57; P15 1.44 -1.50 5.30; F16 2.65 -2.21 4.53; F17 0.83 -2.83 5.91; F18 4.22 -0.93 2.45; P19 3.27 0.26 2.88; F20 3.83 0.45 4.36; F21 4.09 1.47 2.23; F22 -1.58 1.13 6.91; P23 -1.40 -0.11 5.93; F24 -2.95 -0.36 5.67; F25 -1.23 -1.21 7.06; F(l) -3.80 -4.58 2.05; F(l) 3.37 4.71 2.01; P(l) 0.23 -6.22 2.12"}}, "notes": ["In RPBE the reactant lies above the free molecule at this structure, so barriers and rates from that state mean little there."], "notes_on_the_results": {"doubts": ["The top is taken against the reactant's rearranged layer too."]}, "run_times": ["a search for a fragment's layers with the learned potential PET-MAD (156 atoms): 4,316 s on 16 vCPUs (AMD EPYC).", "anneals by molecular dynamics, and relaxations with a learned potential, and not DFT (124 atoms): 31 s on one shared H100.", "relaxations with a learned potential, and not DFT (124 atoms): 2 s on one shared H100.", "rev-vdW-DF2 relaxation of a slab in our DFT code, 5 runs (124 atoms): 153 to 496 s each on 16 vCPUs (AMD EPYC, Intel Xeon).", "rev-vdW-DF2 single point on a slab in our DFT code, with a search for lower electronic states, 6 runs (124 to 149 atoms): 116 to 634 s each on 16 vCPUs (AMD EPYC, Intel Xeon).", "a search for a fragment's poses with the learned potential PET-MAD (137 atoms): 2,255 s on 16 vCPUs (AMD EPYC).", "a search for a step's saddles with the learned potential PET-MAD, 2 runs (137 to 149 atoms): 2,816 to 3,149 s each on 16 vCPUs (AMD EPYC, Intel Xeon).", "a search for a fragment's poses among spectators with the learned potential PET-MAD (149 atoms): 1,036 s on 16 vCPUs (Intel Xeon).", "rev-vdW-DF2 search for a saddle and its ends in our DFT code, with the learned potential PET-MAD choosing the steps (149 atoms): 3,502 s on 16 vCPUs (AMD EPYC).", "r²SCAN+rVV10 single point on a slab in our DFT code, with a search for lower electronic states, 3 runs (124 to 149 atoms): 118 to 215 s each on 16 vCPUs (AMD EPYC, Intel Xeon).", "optB88-vdW single point on a slab in our DFT code, with a search for lower electronic states, 3 runs (124 to 149 atoms): 67 to 106 s each on 16 vCPUs (AMD EPYC, Intel Xeon).", "RPBE single point on a slab in our DFT code, with a search for lower electronic states, 3 runs (124 to 149 atoms): 64 to 91 s each on 16 vCPUs (Intel Xeon).", "rev-vdW-DF2 force constants of an adsorbate by finite differences in our DFT code, 5 runs (149 atoms): 688 to 1,776 s each on 16 vCPUs (AMD EPYC, Intel Xeon)."]}